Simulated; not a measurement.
{"formula": "NaNpCl5", "space_group": "C2/c", "property": "electric field gradients and quadrupole couplings", "method": {"name": "r²SCAN+U (U = 1 eV on Np)", "program": "dft", "known_error": "In our tests on 74 crystals, none a known magnet or with a U, 83 quadrupole couplings lay typically 10% from the measured ones, but small ones can be far off, and in four salts with nearly degenerate d orbitals Fe's Mössbauer splittings were mostly 1.6 to 3 times too large."}, "notes": ["The gradients are for atoms at rest. Vzz is the tensor's principal value of largest size. A coupling is the size of eQVzz/h, for the isotope's tabulated quadrupole moment Q (Stone, IAEA, INDC(NDS)-0833, 2021). A site's number counts its element's sites in the structure's order.", "Spin–orbit coupling is left out, which can move the gradients at and beside Np. In our tests it moved some heavy elements' by next to nothing, and Bi's in Bi₂Se₃ by over half.", "The gradients are those of the magnetic state, whose order, uneven filling of the orbitals or slight distortion can give a site a gradient or an asymmetry that the structure's symmetry forbids. Where it makes a site's atoms differ, the largest is given. An NQR line leaves out the hyperfine field of that order, which would split it.", "The remaining notes are on the crystal's structure and ground state.", "The ground state's moments on neptunium are the spins alone, without the orbital moments that spin–orbit coupling brings. The real moments on neptunium, and their order, may be quite different, or they may vanish.", "r²SCAN+U can choose the wrong magnetic order, or give one to a crystal that really has none."], "caution": "The crystal's structure or ground state is in some doubt; see the notes after the results.", "values": {"sites": {"Na": {"Vzz_1e21_V_per_m2": -0.48, "asymmetry": 0.58, "isotope": "23Na", "quadrupole_coupling_size_MHz": 1.2, "highest_NQR_line_MHz": 0.63}, "Np": {"Vzz_1e21_V_per_m2": null}, "Cl1": {"Vzz_1e21_V_per_m2": 8.04, "asymmetry": 0.67, "Vzz_axis": "along c", "isotope": "35Cl", "quadrupole_coupling_size_MHz": 15.9, "highest_NQR_line_MHz": 8.51}, "Cl2": {"Vzz_1e21_V_per_m2": 5.58, "asymmetry": 0.55, "Vzz_axis": "towards a neighbouring Np", "isotope": "35Cl", "quadrupole_coupling_size_MHz": 11.0, "highest_NQR_line_MHz": 5.77}, "Cl3": {"Vzz_1e21_V_per_m2": 6.46, "asymmetry": 0.15, "Vzz_axis": "towards a neighbouring Np", "isotope": "35Cl", "quadrupole_coupling_size_MHz": 12.8, "highest_NQR_line_MHz": 6.4}}}, "structure": {"cell": {"a": 11.534, "b": 8.162, "c": 10.331, "beta": 116.04}, "sites": [["Na", "4e", 0, 0.4785, 0.25], ["Np", "4a", 0, 0, 0], ["Cl", "4e", 0, 0.1091, 0.25], ["Cl", "8f", 0.0649, 0.2952, 0.9716], ["Cl", "8f", 0.237, 0.0833, 0.6396]], "relaxed_in": "r²SCAN+U (U = 1 eV on Np)", "starting_structure": "a calculated one from the Alexandria database"}, "ground_state": {"method": "r²SCAN+U", "program": "dft", "energy_above_hull_meV_per_atom": 39, "magnetic_order": "ferromagnetic", "kind_of_order_is_decided_in_this_method": false}, "notes_on_the_results": {"notes": ["In 10²¹ V/m², Vzz comes out as +32.7 (asymmetry 0.16) at Np. That isn't given as a value, since the f shell may be partly filled, and this calculation can't be relied on for which of its orbitals are filled.", "By Löwdin's projections, Cl1's p orbital along the axis of Vzz holds 1.69 electrons, and the two across it 1.85 each on average; Cl2's p orbital along the axis of Vzz holds 1.72 electrons, and the two across it 1.85 each on average; Cl3's p orbital along the axis of Vzz holds 1.72 electrons, and the two across it 1.85 each on average. These counts move charge from anions to cations, so they compare only between sites with like neighbours, and to about 0.03 electron. In our tests an imbalance of under 0.2 electron followed the gradient poorly.", "The remaining notes are on the crystal's structure and ground state.", "The magnetic order is undecided, since the lowest states are too close to rank with confidence.", "The gap depends on the order: in r²SCAN+U and on the same k-points, another state, with opposed spins and no net moment, has a gap that is 0.07 eV wider.", "The electrons with a U may settle in several states, and this is the lowest that a search found in this cell."]}, "run_times": {"this_property": ["r²SCAN+U single point with electric field gradients (14 atoms, 96 k-points, spin-polarised): 28 s on 16 vCPUs (AMD EPYC).", "r²SCAN+U single point (14 atoms, 96 k-points, spin-polarised): 64 s on 16 vCPUs (Intel Xeon).", "Together these used 25 vCPU-minutes."]}}